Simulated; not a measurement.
{"formula": "ScPd12Bi3", "space_group": "P4/mmm", "property": "electric field gradients and quadrupole couplings", "method": {"name": "r²SCAN", "program": "dft", "known_error": "In our tests on 74 crystals, 83 quadrupole couplings of various elements lay typically 10% from the measured ones, and within 25% four times in five, though small ones can be far off."}, "notes": ["Spin–orbit coupling is left out, which can move the gradients at and beside Bi. In our tests it moved some heavy elements' by next to nothing, and Bi's in Bi₂Se₃ by over half."], "caution": "Some of these results are doubtful; see the notes after them.", "structure": {"cell": {"a": 4.072, "c": 16.246}, "sites": [["Sc", "1a", 0, 0, 0], ["Pd", "1c", 0.5, 0.5, 0], ["Pd", "1d", 0.5, 0.5, 0.5], ["Pd", "2h", 0.5, 0.5, 0.2487], ["Pd", "4i", 0, 0.5, 0.1185], ["Pd", "4i", 0, 0.5, 0.373], ["Bi", "1b", 0, 0, 0.5], ["Bi", "2g", 0, 0, 0.2439]], "relaxed_in": "r²SCAN", "starting_structure": "a calculated one from the Alexandria database"}, "values": {"sites": null}, "ground_state": {"method": "r²SCAN", "program": "dft", "energy_above_hull_meV_per_atom": 16, "magnetic_order": "none"}, "notes_on_the_results": {"notes": ["The gradients are for atoms at rest. Vzz is the tensor's principal value of largest size, in 10²¹ V/m², and η its asymmetry. C_Q is the size of eQVzz/h, for ²⁰⁹Bi, which has spin 9/2 and Q = −422 mb (arXiv:2503.19488). A site's number counts its element's sites in the structure's order. None is given as a value, since a gradient at Bi didn't settle.", "The gradient at Bi1 didn't settle, since its Vzz of about +1.51 changes by 0.77 on a coarser mesh of k-points.", "At Bi2, Vzz = +6.48 along c and η = 0, so ²⁰⁹Bi has C_Q = 66.2 MHz and its highest NQR line at 11.0 MHz. A coarser mesh of k-points changes it by 5%.", "By Löwdin's projections, Bi2's p orbital along the axis of Vzz holds 1.00 electrons, and the two across it 1.02 each on average. These counts move charge from anions to cations, so they compare only between sites with like neighbours, and to about 0.03 electron. In our tests an imbalance of under 0.2 electron followed the gradient poorly.", "Vzz at other sites: Sc +0.54, Pd1 −6.91, Pd2 −8.28, Pd3 −8.33, Pd4 −8.72, Pd5 −8.20.", "At another element's site that isn't called unsure, a coarser mesh of k-points may change the gradient by up to a quarter, or by 0.04 × 10²¹ V/m² where it is small."]}, "run_times": {"this_property": ["r²SCAN single point with electric field gradients (16 atoms, 676 k-points, 800 eV cutoff): 57 s on 16 vCPUs (AMD EPYC).", "r²SCAN single point with electric field gradients (16 atoms, 324 k-points, 800 eV cutoff): 82 s on 4 vCPUs (AMD EPYC).", "r²SCAN single point (16 atoms, 768 k-points): 31 s on 16 vCPUs (AMD EPYC).", "Together these used 29 vCPU-minutes."]}}